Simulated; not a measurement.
{"formula": "BaIr2Ga2", "space_group": "Fddd", "property": "Bader charges", "method": {"name": "r²SCAN, with Bader's analysis of the density", "program": "our DFT code", "known_error": "In our tests on over 100 crystals, our DFT code's and VASP's mean charges of an element differed by 0.01 e in the median, and by about 0.3 e at most, in perchlorates, where our DFT code's match a calculation with all the electrons."}, "notes": ["A Bader charge is not an oxidation state: in a salt it's usually smaller, and in an alloy it also counts how the atoms share the space.", "Our own script averages the atoms' charges, and gives any maximum of the density on a bond between two like atoms of a non-metal or metalloid to those atoms.", "Electrons between the atoms, as in an electride, count as an atom's unless the density has a maximum there.", "The values leave out spin–orbit coupling."], "caution": "The crystal's structure or ground state is in some doubt; see the notes after the results.", "structure": {"origin_choice": 2, "cell": {"a": 6.054, "b": 10.616, "c": 13.436}, "sites": [["Ba", "8a", 0.125, 0.125, 0.125], ["Ir", "16g", 0.125, 0.125, 0.5048], ["Ga", "16f", 0.125, 0.4474, 0.125]], "relaxed_in": "r²SCAN", "starting_structure": "a calculated one from the Open Quantum Materials Database"}, "values": {"mean_charges_e": {"Ba": 1.34, "Ir": -1.08, "Ga": 0.41}, "mean_basin_volumes_Å3": {"Ba": 25.4, "Ir": 25.1, "Ga": 16.1}}, "ground_state": {"method": "r²SCAN", "program": "our DFT code", "energy_above_hull_meV_per_atom": 0, "magnetic_order": "none"}, "notes_on_the_results": {"notes": ["The remaining notes are on the crystal's structure and ground state.", "The ground state's bands, in r²SCAN, touch or overlap only slightly, and that functional can close a real gap."]}, "run_times": {"this_property": ["Our DFT code, r²SCAN single point with Bader charges (10 atoms, 8×8×8 k-mesh): 15 s on 16 vCPUs (AMD EPYC)."]}}